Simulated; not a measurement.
{"formula": "CaPd2Al10", "space_group": "Cmcm", "property": "Bader charges", "method": {"name": "r²SCAN, with Bader's analysis of the density", "program": "our DFT code", "known_error": "In our tests on over 100 crystals, our DFT code's and VASP's mean charges of an element differed by 0.01 e in the median, and by about 0.3 e at most, in perchlorates, where our DFT code's match a calculation with all the electrons."}, "notes": ["Sites are numbered by element in the order of the structure's list, and are given only where an element's atoms differ by 0.05 e or more.", "A Bader charge is not an oxidation state: in a salt it's usually smaller, and in an alloy it also counts how the atoms share the space.", "Our own script averages the atoms' charges, and gives any maximum of the density on a bond between two like atoms of a non-metal or metalloid to those atoms.", "Electrons between the atoms, as in an electride, count as an atom's unless the density has a maximum there."], "values": {"mean_charges_e": {"Ca": 1.32, "Pd": -3.1, "Al": 0.49}, "charges_of_unlike_sites_e": {"Al1": 0.71, "Al2": 0.44, "Al3": 0.43, "Al4": 0.38, "Al5": 0.48}, "mean_basin_volumes_Å3": {"Ca": 13.6, "Pd": 29.2, "Al": 14.5}}, "structure": {"cell": {"a": 9.091, "b": 10.305, "c": 9.251}, "sites": [["Ca", "4c", 0, 0.1235, 0.25], ["Pd", "8d", 0.25, 0.25, 0], ["Al", "8e", 0.2204, 0, 0], ["Al", "8f", 0, 0.1597, 0.6038], ["Al", "8f", 0, 0.3856, 0.0629], ["Al", "8g", 0.1439, 0.6212, 0.25], ["Al", "8g", 0.2341, 0.3696, 0.25]], "relaxed_in": "r²SCAN", "starting_structure": "a calculated one from the Alexandria database"}, "ground_state": {"method": "r²SCAN", "program": "our DFT code", "energy_above_hull_meV_per_atom": 36, "magnetic_order": "none"}, "run_times": {"this_property": ["Our DFT code, r²SCAN single point with Bader charges (26 atoms, 240 k-points): 45 s on 16 vCPUs (AMD EPYC)."]}}